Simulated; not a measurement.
{"material": "amorphous SiO₂/largely crystalline HfO₂ with an oxide layer of 75% In and 25% Mg", "family": "dipole layers between amorphous silica and largely crystalline hafnia", "design": {"dopant": "Mg", "codopant": "In", "share": 75}, "added_cations_1e14_per_cm2": {"In": 5.44, "Mg": 1.81}, "method": "Learned potentials made this structure. NEP89 quenched the two films, and PET-MAD relaxed them, and then, with every mass set to 25 u, melted the middle of the stack at 5000 K, held it at 3200 K for 4.5 ps, cooled it to 1400 K in 9 ps and then to 100 K, and relaxed it. r²SCAN at 500 eV (PAW, Γ point, dipole correction) then relaxed it for up to 12 steps, towards 0.12 eV/Å. Atoms tagged 0 stayed where the potentials put them, and those tagged 2 moved as one body. The undoped stacks' and crystalline oxides' values were calculated beforehand in the DFT code, with the same PAW files. A threshold shift is the vacuum step of a blank, which is the same stack with a layer of HfO₂, less this stack's.", "check_against_measurements": "This method missed its check: for six elements, differences between mean shifts were 0.32 V off, where 0.25 was allowed and predicting no change gives 0.44. That supports a large change's direction, and not its size. The other quantities are unchecked. No measured shift was compared for In.", "limits": "There is no silicon channel, gate metal or fixed charge, and the layer was put at the interface by hand. The potentials have no explicit long-range electrostatics. PET-MAD's energies favour large dipoles more than r²SCAN's do, so it probably exaggerates differences between layers. The slab's free faces can set its gap. The melt's height is fixed by an assumed volume for each oxide, which the added thickness mostly repeats.", "note": "This is one small glass. Its step scatters from glass to glass by 0.6 to 1.2 V, depending on the layer, so only the mean of many is a prediction. A state's shares are as the DFT code divides it among the atoms, and another division would give other shares.", "zero_of_the_shifts": "The blank only adds HfO₂ to HfO₂, which should shift nothing, yet its vacuum step lies 0.26 ± 0.05 V from that of the stack with no layer, for an unknown cause. So the zero of these shifts is unsure by about that much, and those from the blank were mostly more negative than the measured ones.", "threshold_shift_of_all_cells_V": {"mean": -0.276, "standard_error": 0.065, "cells": 128, "mean_from_the_stack_with_no_layer": -0.012}, "r2SCAN": {"vacuum_step_hafnia_less_silica_eV": -1.22, "slab_gap_eV": 3.042, "highest_filled_state_shares": {"O": 0.95, "Si": 0.0, "Hf": 0.03, "In": 0.02, "Mg": 0.0}, "lowest_empty_state_shares": {"O": 0.56, "Si": 0.02, "Hf": 0.08, "In": 0.32, "Mg": 0.02}, "threshold_shift_V": -0.635, "largest_force_left_eV_per_angstrom": 0.499, "dopants": {"In": {"effective_coordination_number": 4.74, "oxygen_bond_angstrom": 2.127, "share_of_its_oxygens_on_Si": 0.29, "share_of_its_oxygens_on_Hf": 0.79}, "Mg": {"effective_coordination_number": 3.86, "oxygen_bond_angstrom": 2.022, "share_of_its_oxygens_on_Si": 0.17, "share_of_its_oxygens_on_Hf": 0.67}}, "Si_O_Si_bridges": 43, "oxygens_on_one_Si": 10, "O_O_bonds": 0}, "structure_from_the_learned_potentials": {"cell_angstrom": [10.5, 10.5, 29.0], "elements": "O O O O O O O O O O Si O O Si O Si O Si Si Si O O Si O Si Si O O O O O O O O O Si Si Si Si O O O O Si Si Si Si O O O O O O Si O Si Si Si O Si Si O O O Si O O O O O O O Hf O O Hf O O O Hf Hf O Hf O Hf Hf Hf Hf O Hf O O Hf O O O Hf Hf Hf O O O O O O O O O O O O Hf Hf O Hf Hf O O O Hf O O Hf O O O O O Hf O O O O O O Hf O O Hf O O O O Hf In Mg O O O Mg O O In In O O O In O In O O In", "tags": "0000001010011001100101110011100000010111111100110101001010111010101111111112112222111122112121221122222111122212112212111111212121221221221122221111111111111111111", "positions_angstrom": [[5.554, 1.892, 6.354], [6.562, 4.452, 5.846], [10.26, 9.547, 7.791], [0.335, 1.472, 8.91], [4.855, 10.169, 7.718], [3.696, 0.195, 5.378], [8.95, 4.373, 12.219], [0.95, 10.071, 5.464], [0.98, 8.54, 12.182], [6.982, 8.707, 7.819], [5.445, 3.518, 6.648], [9.235, 3.453, 17.076], [4.979, 1.27, 11.29], [2.313, 3.588, 6.282], [0.058, 5.784, 8.057], [4.154, 7.204, 10.194], [2.675, 5.661, 12.62], [0.138, 5.9, 6.442], [1.889, 1.726, 8.514], [5.202, 4.71, 15.756], [4.656, 7.613, 8.624], [1.192, 7.342, 9.697], [2.941, 6.202, 14.13], [7.858, 3.733, 9.874], [2.177, 0.62, 5.838], [10.296, 10.442, 9.12], [6.368, 4.364, 11.982], [2.874, 7.869, 14.206], [7.994, 2.054, 11.791], [8.821, 9.131, 5.761], [3.919, 3.954, 6.19], [5.776, 3.847, 8.238], [0.394, 7.495, 6.093], [2.238, 0.575, 7.446], [6.264, 9.827, 5.578], [5.682, 10.291, 11.515], [7.304, 8.705, 6.206], [3.418, 1.799, 11.288], [0.351, 5.988, 9.654], [9.877, 6.398, 13.472], [9.023, 0.099, 10.155], [6.368, 5.893, 9.971], [3.198, 8.431, 10.67], [2.652, 4.87, 11.176], [7.601, 5.665, 6.288], [6.919, 4.729, 9.042], [8.564, 0.549, 11.662], [4.816, 9.627, 12.677], [7.612, 5.646, 7.91], [3.497, 5.722, 10.081], [9.173, 5.46, 5.842], [9.682, 0.369, 12.875], [2.057, 3.175, 7.829], [10.387, 9.056, 6.249], [1.021, 9.866, 10.003], [5.102, 0.3, 6.234], [6.296, 5.98, 11.579], [5.566, 8.991, 8.584], [1.173, 4.799, 10.472], [1.576, 8.544, 10.714], [7.752, 3.59, 11.492], [7.103, 7.134, 5.751], [5.039, 6.99, 11.623], [1.957, 2.213, 5.415], [9.086, 5.996, 12.158], [1.336, 4.87, 5.932], [5.761, 9.495, 10.102], [7.589, 6.668, 12.251], [3.28, 3.416, 11.494], [9.567, 6.287, 10.619], [2.838, 1.56, 9.8], [7.234, 10.21, 12.062], [2.938, 2.108, 15.961], [10.077, 8.412, 18.367], [1.371, 6.852, 19.939], [1.26, 7.183, 22.09], [1.336, 3.132, 17.125], [4.244, 4.9, 19.15], [8.26, 5.818, 23.566], [10.01, 4.518, 23.195], [4.762, 1.934, 22.093], [4.762, 5.815, 23.562], [9.981, 6.4, 19.034], [4.312, 9.749, 19.612], [3.652, 9.937, 14.182], [0.383, 4.289, 15.8], [6.508, 9.767, 23.192], [6.513, 4.522, 23.193], [0.409, 4.505, 19.264], [6.256, 9.055, 19.592], [6.509, 8.294, 21.8], [1.392, 2.049, 19.925], [1.259, 1.932, 22.094], [10.356, 8.953, 15.49], [1.259, 8.623, 23.615], [8.258, 0.565, 23.569], [3.061, 0.831, 19.48], [9.911, 10.093, 19.6], [10.008, 9.769, 23.193], [3.011, 3.044, 21.808], [10.01, 3.044, 21.807], [8.257, 8.624, 23.612], [4.764, 3.374, 23.619], [2.594, 1.038, 12.492], [1.529, 9.811, 19.548], [4.858, 7.31, 20.062], [9.893, 6.081, 17.033], [4.757, 0.565, 23.565], [10.01, 8.294, 21.803], [3.01, 8.295, 21.803], [1.878, 0.299, 15.024], [8.26, 7.182, 22.088], [10.318, 2.642, 18.581], [8.151, 9.441, 20.038], [4.759, 7.183, 22.088], [3.011, 4.518, 23.195], [8.606, 1.824, 19.727], [1.261, 5.814, 23.563], [6.691, 2.151, 17.02], [6.066, 5.77, 19.149], [4.163, 3.609, 16.247], [4.933, 9.18, 15.575], [7.933, 2.913, 15.584], [2.801, 0.784, 17.51], [8.261, 3.375, 23.619], [6.372, 0.079, 18.24], [10.007, 5.766, 21.607], [6.311, 7.751, 18.11], [8.26, 1.932, 22.094], [4.761, 1.945, 19.905], [1.259, 3.372, 23.622], [3.002, 0.516, 21.608], [8.16, 6.637, 19.807], [3.01, 5.767, 21.608], [10.006, 0.516, 21.609], [6.319, 0.14, 16.199], [4.76, 8.623, 23.616], [6.507, 0.517, 21.608], [6.652, 2.12, 19.024], [7.698, 9.218, 15.962], [1.257, 0.564, 23.567], [6.512, 5.766, 21.605], [6.513, 3.045, 21.805], [3.008, 9.77, 23.193], [4.684, 7.553, 16.726], [8.826, 10.059, 14.6], [9.753, 3.09, 14.604], [10.3, 0.662, 17.909], [6.537, 4.196, 15.023], [9.032, 7.967, 16.69], [6.952, 4.038, 19.037], [4.517, 1.045, 15.12], [0.791, 1.6, 13.576], [2.916, 8.182, 19.456], [1.8, 3.094, 14.591], [2.77, 8.121, 17.365], [4.378, 5.814, 14.793], [1.256, 9.717, 17.026], [5.615, 5.699, 16.987], [0.71, 7.796, 14.029], [7.637, 1.086, 14.892], [1.642, 5.814, 15.046], [2.388, 4.77, 19.774]]}, "structure_after_r2SCAN": {"cell_angstrom": [10.5, 10.5, 29.0], "elements": "O O O O O O O O O O Si O O Si O Si O Si Si Si O O Si O Si Si O O O O O O O O O Si Si Si Si O O O O Si Si Si Si O O O O O O Si O Si Si Si O Si Si O O O Si O O O O O O O Hf O O Hf O O O Hf Hf O Hf O Hf Hf Hf Hf O Hf O O Hf O O O Hf Hf Hf O O O O O O O O O O O O Hf Hf O Hf Hf O O O Hf O O Hf O O O O O Hf O O O O O O Hf O O Hf O O O O Hf In Mg O O O Mg O O In In O O O In O In O O In", "tags": "0000001010011001100101110011100000010111111100110101001010111010101111111112112222111122112121221122222111122212112212111111212121221221221122221111111111111111111", "positions_angstrom": [[5.554, 1.892, 6.354], [6.562, 4.452, 5.846], [10.26, 9.547, 7.791], [0.335, 1.472, 8.91], [4.855, 10.169, 7.718], [3.696, 0.195, 5.378], [8.797, 4.537, 12.335], [0.95, 10.071, 5.464], [1.6, 8.784, 12.463], [6.982, 8.707, 7.819], [5.445, 3.518, 6.648], [9.047, 3.056, 16.818], [4.961, 1.299, 11.279], [2.313, 3.588, 6.282], [0.058, 5.784, 8.057], [4.006, 7.108, 10.061], [2.302, 5.592, 12.364], [0.138, 5.9, 6.442], [1.889, 1.726, 8.514], [4.998, 4.277, 15.462], [4.656, 7.613, 8.624], [0.877, 7.261, 10.236], [2.721, 5.75, 13.916], [7.86, 3.762, 9.911], [2.177, 0.62, 5.838], [10.296, 10.442, 9.12], [6.257, 4.272, 11.934], [2.925, 7.374, 14.237], [8.108, 2.093, 11.802], [8.821, 9.131, 5.761], [3.919, 3.954, 6.19], [5.776, 3.847, 8.238], [0.394, 7.495, 6.093], [2.238, 0.575, 7.446], [6.264, 9.827, 5.578], [5.622, 10.305, 11.451], [7.304, 8.705, 6.206], [3.392, 1.793, 11.232], [0.13, 5.94, 9.676], [9.649, 7.017, 13.008], [8.933, 0.144, 10.03], [6.198, 5.831, 9.929], [3.114, 8.414, 10.39], [2.429, 4.792, 10.948], [7.601, 5.665, 6.288], [6.919, 4.729, 9.042], [8.509, 0.537, 11.562], [4.728, 9.491, 12.474], [7.612, 5.646, 7.91], [3.218, 5.701, 9.842], [9.173, 5.46, 5.842], [9.625, 0.136, 12.691], [2.057, 3.175, 7.829], [10.387, 9.056, 6.249], [0.872, 9.823, 10.153], [5.102, 0.3, 6.234], [6.052, 5.869, 11.532], [5.566, 8.991, 8.584], [0.922, 4.651, 10.331], [1.586, 8.581, 10.861], [7.73, 3.615, 11.53], [7.103, 7.134, 5.751], [4.726, 6.783, 11.552], [1.957, 2.213, 5.415], [8.805, 6.146, 11.989], [1.336, 4.87, 5.932], [5.781, 9.523, 10.059], [7.275, 6.688, 12.179], [3.19, 3.417, 11.318], [9.169, 6.141, 10.38], [2.867, 1.475, 9.742], [7.162, 10.258, 11.992], [2.801, 1.786, 15.736], [9.679, 7.944, 18.158], [1.028, 6.444, 19.618], [0.906, 6.757, 21.764], [1.171, 2.785, 16.968], [3.906, 4.541, 18.799], [7.906, 5.391, 23.239], [9.656, 4.092, 22.868], [4.408, 1.508, 21.766], [4.408, 5.388, 23.236], [9.625, 5.961, 18.759], [3.98, 9.357, 19.363], [3.396, 9.644, 13.851], [0.203, 3.914, 15.668], [6.154, 9.341, 22.866], [6.159, 4.095, 22.866], [0.064, 4.089, 19.015], [5.918, 8.688, 19.271], [6.155, 7.868, 21.474], [1.062, 1.617, 19.634], [0.905, 1.506, 21.768], [10.176, 8.663, 15.359], [0.905, 8.197, 23.289], [7.904, 0.139, 23.243], [2.77, 0.44, 19.198], [9.588, 9.607, 19.302], [9.654, 9.342, 22.866], [2.657, 2.618, 21.482], [9.656, 2.618, 21.48], [7.903, 8.198, 23.286], [4.41, 2.948, 23.293], [2.555, 1.002, 12.377], [1.223, 9.4, 19.18], [4.516, 6.915, 19.729], [9.652, 5.664, 16.746], [4.403, 0.139, 23.238], [9.656, 7.868, 21.476], [2.656, 7.869, 21.476], [1.67, 0.014, 14.805], [7.906, 6.756, 21.761], [9.963, 2.227, 18.392], [7.792, 9.099, 19.759], [4.405, 6.757, 21.762], [2.657, 4.092, 22.868], [8.225, 1.513, 19.454], [0.907, 5.387, 23.237], [6.574, 1.738, 16.719], [5.706, 5.418, 18.749], [4.131, 3.137, 16.163], [4.712, 8.926, 15.267], [7.786, 2.522, 15.302], [2.604, 0.423, 17.236], [7.907, 2.949, 23.293], [6.011, -0.281, 17.93], [9.653, 5.339, 21.281], [5.983, 7.409, 17.775], [7.906, 1.506, 21.768], [4.424, 1.575, 19.587], [0.905, 2.946, 23.296], [2.648, 0.09, 21.282], [7.786, 6.226, 19.49], [2.656, 5.341, 21.282], [9.652, 0.09, 21.283], [6.139, -0.213, 15.88], [4.406, 8.196, 23.29], [6.153, 0.09, 21.282], [6.316, 1.765, 18.698], [7.483, 8.832, 15.638], [0.903, 0.138, 23.24], [6.158, 5.34, 21.279], [6.159, 2.619, 21.479], [2.654, 9.344, 22.867], [4.346, 7.306, 16.362], [8.653, 9.647, 14.279], [9.649, 2.743, 14.382], [9.958, 0.268, 17.668], [6.413, 3.851, 14.827], [8.801, 7.591, 16.395], [6.583, 3.685, 18.593], [4.301, 0.743, 14.806], [0.682, 1.365, 13.397], [2.59, 7.766, 19.135], [1.7, 2.865, 14.44], [2.442, 7.81, 17.055], [4.081, 4.998, 14.291], [1.04, 9.488, 16.781], [5.229, 5.44, 16.577], [0.771, 7.62, 14.004], [7.507, 0.714, 14.599], [1.338, 5.509, 14.778], [2.061, 4.341, 19.427]]}, "run_times": ["melt and quench of 2 cells with the learned potential PET-MAD, 64 runs (163 atoms): 2,043 to 5,865 s each on 4 vCPUs (AMD EPYC, Intel Xeon).", "r²SCAN relaxation, 128 runs (163 atoms): 87 to 713 s each on 16 vCPUs (AMD EPYC, Intel Xeon).", "HSE06 single point, 4 runs (163 atoms): 634 to 851 s each on 16 vCPUs (AMD EPYC, Intel Xeon)."]}